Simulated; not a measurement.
{"material": "amorphous Sb₂₂S₇₈", "nominal_atomic_percent": {"S": 78.0, "Sb": 22.0}, "how_its_cells_were_made": "A learned potential (a NEP) cooled 6 melts of about 100 atoms (starting temperature 1200 K) at 0.7 K/ps, under 0.3 GPa, and another, PET-MAD, annealed them. VASP, in r²SCAN+rVV10 without spin, then relaxed each glass's atoms and volume at 0 K. The melts were cooled under a load, which was chosen to bring six trial glasses near their measured densities. So fast a quench leaves more disorder than a real glass has, and the composition may really crystallise or unmix.", "cells": 6, "density": {"method": "The volume that VASP's r²SCAN+rVV10 gave after the learned potential's quench.", "known_error": "It was about 4% under the measured density in 32 chalcogenide glasses and films.", "g_per_cm3": 3.18}, "thermal_conductivity": {"method": "Calculated by the harmonic theory of Allen and Feldman, in r²SCAN+rVV10 without spin, by our plane-wave PAW DFT code. That relaxed each cell's atoms again at its volume, to 0.003 eV/Å, and found its force constants by perturbation theory, at 300 eV and Γ. They were interpolated to 4×4×4 wavevectors, with the long-ranged forces of the Born charges. Those forces are left out in cells 2 and 5, where the filled and empty levels at that k-point, which may be a defect's, lie within 0.5 eV, and the levels there are smeared by 0.05 eV. A mode's diffusivity sums its couplings to the others by the heat flux, and we gave that sum's delta function a Gaussian's standard deviation of 0.52 to 0.54 meV, which is four spacings of the lower half of the modes. The modes have Bose–Einstein statistics, and the structure is frozen at every temperature. Anharmonicity, the long free paths of sound waves, any electrons' heat and a film's interfaces are left out.", "known_error": "It usually reads low, and it failed its check on changes. For about 35 chalcogenide glasses and films at room temperature, it gave a median of about 0.75 of the measured value, and 0.6 to 1.15 for eight in ten. Most bulk selenides read about 0.7, as did Ge₂Sb₂Te₅, the best-measured film, while one laboratory's films and two Te-rich glasses mostly read high. It followed the changes among bulk Ge–Ga–Se glasses, but among like tellurides it did worse than assuming none. Other temperatures are unchecked, and many such glasses soften or crystallise below 600 K.", "numerical_tests": "In tests on about ten chalcogenide cells, another k-point moved the value at 300 K by up to 4%, and the recommended 500 eV by about 1% at most. Leaving out the Born charges' forces lowered it by 2 to 6%. VASP's force constants, with our own sum, gave 7% more in one cell. Twice the atoms moved GeSe₂'s by −1 ± 3%.", "cautions": ["Some of these results are doubtful; see the notes after them."], "at_300_k_w_per_m_k": 0.169, "its_standard_error_over_the_cells": 0.004, "by_cell_at_300_k_w_per_m_k": {"1": 0.184, "2": 0.152, "3": 0.165, "4": 0.166, "5": 0.173, "6": 0.175}, "thermal_diffusivity_at_300_k_mm2_per_s": 0.122, "by_temperature_w_per_m_k": {"100 K": 0.145, "150 K": 0.158, "200 K": 0.164, "250 K": 0.167, "300 K": 0.169, "400 K": 0.171, "500 K": 0.172, "600 K": 0.173}, "notes_on_the_results": {"cautions": ["In cells 2 and 5, some interpolated modes away from Γ are imaginary, and are left out."]}}, "minimum_thermal_conductivity": {"method": "Cahill and Pohl's formula, for comparison, with the speeds of sound from Voigt's averages of VASP's r²SCAN+rVV10 elastic constants. For those a learned potential proposed how the ions follow a strain.", "known_error": "It reads high. For about 35 chalcogenides, the value at 300 K was a median 1.3 times the measured one, and 1.1 to 2.1 for eight in ten. Such cells' Young's moduli average about 14% under the measured ones, so the speeds are probably a little low.", "longitudinal_and_transverse_speeds_km_per_s": [2.5, 1.33], "at_300_k_w_per_m_k": 0.31, "at_high_temperature_w_per_m_k": 0.32}, "thermodynamics": {"method": "Our harmonic sums over the same r²SCAN+rVV10 modes of our DFT code, at constant volume.", "known_error": "They weren't checked against measurements. They leave out anharmonicity, expansion, the glass transition and the configurational entropy.", "heat_capacity_j_per_g_k": {"100 K": 0.277, "150 K": 0.348, "200 K": 0.391, "250 K": 0.418, "300 K": 0.435, "400 K": 0.453, "500 K": 0.463, "600 K": 0.468}, "vibrational_entropy_at_300_k_j_per_k_and_mole_of_atoms": 34.9, "zero_point_energy_mev_per_atom": 37.2}, "vibrations": {"method": "Our sums over the same harmonic r²SCAN+rVV10 modes and Allen–Feldman diffusivities of our DFT code, with the cells pooled. A participation ratio is 1 where all atoms share a mode's energy equally.", "known_error": "They weren't checked against measurements. In four cells of various glasses, VASP's wavenumbers agreed within about 5 cm⁻¹ (root mean square). So small a cell describes the lowest band poorly, and overstates a localised mode's participation ratio.", "columns": ["per cent of the modes", "their mean diffusivity in mm²/s", "per cent of the conductivity at 300 K", "their mean participation ratio at Γ", "per cent of the infrared intensity at Γ, by the Born charges of cells 1, 3, 4 and 6"], "by_wavenumber_per_cm": {"0 to 50": [12.1, 0.35, 38.3, 0.38, 1.7], "50 to 100": [19.5, 0.18, 31.6, 0.38, 6.5], "100 to 150": [15.4, 0.11, 14.9, 0.32, 10.8], "150 to 200": [9.5, 0.059, 4.9, 0.19, 12.2], "200 to 250": [7.9, 0.033, 2.2, 0.11, 13.9], "250 to 300": [11.5, 0.057, 5.2, 0.15, 28.3], "300 to 350": [10.2, 0.037, 2.8, 0.1, 14.9], "350 to 400": [2.5, 0.004, 0.1, 0.04, 1.9], "400 to 450": [2.9, 0.003, 0.1, 0.04, 2.0], "450 to 500": [5.7, 0.004, 0.1, 0.04, 3.8], "500 to 550": [2.3, 0.002, 0.0, 0.03, 2.3], "550 to 600": [0.3, 0.0, 0.0, 0.02, 0.5], "600 to 650": [0.2, 0.001, 0.0, 0.02, 0.8], "650 to 700": [0.1, 0.001, 0.0, 0.02, 0.4]}}, "run_times": ["r²SCAN+rVV10 relaxation, perturbation theory with a field and Allen–Feldman sums in our DFT code, 4 runs (100 atoms): 456 to 727 s each on 16 vCPUs (AMD EPYC).", "r²SCAN+rVV10 relaxation, perturbation theory and Allen–Feldman sums in our DFT code, 2 runs (100 atoms): 563 to 739 s each on 16 vCPUs (AMD EPYC)."]}